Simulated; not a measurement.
{"formula": "Eu4B4O11F2", "space_group": "C2/c", "property": "magnetic ordering temperature, exchange couplings and magnons", "method": {"name": "r²SCAN+U (U = 5.4 eV on Eu) linear response, with a classical Monte Carlo", "program": "The DFT code and UppASD 6.0.2", "known_error": "Our tests had too few crystals with such spins to give its error."}, "notes": ["The spins are turned slightly, with all the electrons free to relax, and the energy is mapped on E = −Σ J e·e over pairs of unit vectors, so a positive J favours parallel spins.", "The response is on a k-mesh of 60 points, with 432 empty bands and a smearing of 0.05 eV.", "The Curie–Weiss temperature is much rougher than an ordering temperature, and can have the wrong sign where couplings compete.", "With the same couplings, quantum spins S would have mean-field and Curie–Weiss temperatures (S + 1)/S times as large as these classical ones.", "The model leaves out the spins' dipolar energy, which matters where they order at a few kelvin.", "With a U the couplings and magnons may still be too strong. Classical spins order too low, which can hide that in the temperature.", "An element's sites are numbered as they come in the structure.", "The remaining notes are on the crystal's structure and ground state.", "r²SCAN puts Eu's filled 4f levels too high, which narrows the gap of a compound of divalent Eu or closes it, and its volume can be 5% too small. It also binds trivalent Eu too weakly, by about 0.6 eV for each Eu atom beyond its usual error, in our test against measurement.", "Beside the open 4f shell of trivalent Ce, Eu or Yb, the gap in r²SCAN usually opens at the 4f levels, and was 4 to 8 times too narrow in our tests on five oxides.", "r²SCAN can choose the wrong magnetic order, or give one to a crystal that really has none."], "caution": "Some of these results are doubtful; see the notes after them.", "values": {"curie_temperature_K": null}, "structure": {"cell": {"a": 13.719, "b": 4.688, "c": 13.702, "beta": 90.84}, "sites": [["Eu", "8f", 0.0611, 0.0134, 0.3707], ["Eu", "8f", 0.22, 0.0125, 0.1285], ["B", "8f", 0.0929, 0.4656, 0.2139], ["B", "8f", 0.0947, 0.4558, 0.5254], ["O", "4e", 0, 0.3412, 0.25], ["O", "8f", 0.0771, 0.1707, 0.537], ["O", "8f", 0.0895, 0.3655, 0.1062], ["O", "8f", 0.1015, 0.2358, 0.7268], ["O", "8f", 0.1136, 0.4435, 0.9346], ["O", "8f", 0.1721, 0.2996, 0.2575], ["F", "8f", 0.2301, 0.0224, 0.4282]], "relaxed_in": "r²SCAN", "starting_structure": "a calculated one from the Materials Project"}, "ground_state": {"method": "r²SCAN", "program": "dft", "energy_above_hull_meV_per_atom": 22, "magnetic_order": "ferromagnetic"}, "notes_on_the_results": {"notes": ["None of the figures below is given as a value, since its Eu has the moment of the trivalent ion, whose real orbital moment cancels its spin, so that the real crystal may lack the model's spins on Eu.", "In this calculation it is an insulator. Its spins are Eu1 6.00 and Eu2 6.00 μB, with what they induce around them.", "The chief couplings in meV, each with the first atom's number of such neighbours: Eu1–Eu1 +0.06 (1 at 3.68 Å), +0.04 (1 at 3.94 Å), +0.09 (2 at 4.69 Å); Eu1–Eu2 +0.13 (1 at 3.81 Å), +0.09 (1 at 3.81 Å), +0.13 (1 at 3.86 Å), −0.03 (1 at 4.00 Å), +0.09 (1 at 4.13 Å); Eu2–Eu2 +0.06 (2 at 4.15 Å). They are chosen by strength, number and nearness, and the strongest left out is Eu1–Eu1 −0.10 (1 at 6.22 Å).", "All of one atom's couplings add up to: Eu1 +0.60, Eu2 +0.64 meV. The model fades them out between 7 and 14 Å, and each sum is of the faded ones, though the chief couplings are given whole.", "In the model this order is stable against every small turn, so no spiral, canting or other order lies lower.", "In a classical Monte Carlo (UppASD) it orders at 1.6 K, against 2.4 K in mean field. The Curie–Weiss temperature is +2.4 K for these classical spins.", "Magnons, by UppASD's linear spin-wave theory without anisotropy: their band is 0.36 meV wide, and the stiffness D of ħω = Dq² is 0.38 meV Å², the geometric mean of three principal values that run from 0.13 to 0.87. That is an exchange stiffness A of 0.02 pJ/m.", "In our tests this response put near neighbours' couplings up to about 4 meV too far in favour of the order that it started from. With couplings as weak as these, that can decide whether the order is stable, and raise its temperature and its magnons' energies and speeds.", "The remaining notes are on the crystal's structure and ground state.", "Its Eu has a moment of about 6 μB, which marks it as trivalent, or nearly so. The real trivalent ion has no moment in its ground state, since its orbital moment, which is left out here, cancels its spin. r²SCAN also puts its one empty majority-spin 4f level at or just above the Fermi level, which closes any real gap or makes it far too narrow."]}, "run_times": {"this_property": ["r²SCAN+U single point (42 atoms, 40 k-points, spin-polarised, light settings): 19 s on 16 vCPUs (AMD EPYC).", "r²SCAN+U single point with exchange couplings (42 atoms, 60 k-points, spin-polarised): 43 min on 16 vCPUs (AMD EPYC).", "UppASD, classical Heisenberg Monte Carlo temperature scan with the model's ground state and spin waves (8 spins and 832 couplings per cell, supercells of some thousands of spins): 31 s on 16 vCPUs (AMD EPYC).", "Together these used 12 vCPU-hours."]}}